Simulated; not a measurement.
{"formula": "Li2CeO3", "space_group": "Cmmm", "property": "Bader charges", "method": {"name": "r²SCAN, with Bader's analysis of the density", "program": "our DFT code", "known_error": "In our tests on over 100 crystals, our DFT code's and VASP's mean charges of an element differed by 0.01 e in the median, and by about 0.3 e at most, in perchlorates, where our DFT code's match a calculation with all the electrons."}, "notes": ["A Bader charge is not an oxidation state: in a salt it's usually smaller, and in an alloy it also counts how the atoms share the space.", "Our own script averages the atoms' charges, and gives any maximum of the density on a bond between two like atoms of a non-metal or metalloid to those atoms.", "The remaining notes are on the crystal's structure and ground state.", "The gap in r²SCAN is typically 20 to 30% too narrow, by our tests."], "caution": "The crystal's structure or ground state is in some doubt; see the notes after the results.", "structure": {"cell": {"a": 4.483, "b": 9.512, "c": 3.537}, "sites": [["Li", "4i", 0, 0.1558, 0], ["Ce", "2c", 0.5, 0, 0.5], ["O", "2d", 0, 0, 0.5], ["O", "4i", 0, 0.3549, 0]], "relaxed_in": "r²SCAN", "starting_structure": "a calculated one from the Materials Project"}, "values": {"mean_charges_e": {"Li": 0.9, "Ce": 2.31, "O": -1.37}, "mean_basin_volumes_Å3": {"Li": 3.4, "Ce": 15.9, "O": 17.6}}, "ground_state": {"method": "r²SCAN", "program": "our DFT code", "energy_above_hull_meV_per_atom": 35, "magnetic_order": "none"}, "notes_on_the_results": {"notes": ["The remaining notes are on the crystal's structure and ground state.", "Learned potentials relaxed some other structures of this formula and put them higher, and DFT didn't calculate them, so one may still be lower."]}, "run_times": {"this_property": ["Our DFT code, r²SCAN single point with Bader charges (6 atoms, 480 k-points): 15 s on 4 vCPUs (Intel Xeon)."]}}